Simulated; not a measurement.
{"formula": "NiRu3As4", "space_group": "Pm", "property": "Mössbauer parameters", "of": {"nucleus": "99Ru"}, "method": {"name": "r²SCAN", "program": "dft", "known_error": "In our tests its isomer shifts missed 11 measured ones by 0.06 mm/s on average, of a range of 1.9."}, "notes": ["The parameters are for atoms at rest. Velocities are for the γ ray of 89.4 keV. The coupling is eQVzz, for the excited level's tabulated quadrupole moment Q of +231 mb (Stone, IAEA, INDC(NDS)-0833, 2021). A site's number counts its element's sites in the structure's order.", "The isomer shift is against Ru metal, from the density at the nucleus by a straight line that is fitted to the measured shifts of 11 sites. Four of those are complex ions, which we calculated in salts of our own choice. We haven't compared this nucleus's calculated couplings with measured ones.", "Where the asymmetry is near 1, the signs and Vzz's axis say little."], "caution": "Some of these results are doubtful; see the notes after them.", "structure": {"cell": {"a": 5.483, "b": 3.587, "c": 6.111, "beta": 89.74}, "sites": [["Ni", "1a", 0, 0, 0], ["Ru", "1a", 0.5014, 0, 0.0913], ["Ru", "1b", 0.4939, 0.5, 0.4913], ["Ru", "1b", 0.9958, 0.5, 0.5947], ["As", "1a", 0.3004, 0, 0.7151], ["As", "1a", 0.7935, 0, 0.3858], ["As", "1b", 0.1919, 0.5, 0.2072], ["As", "1b", 0.691, 0.5, 0.8787]], "relaxed_in": "r²SCAN", "starting_structure": "a guess, made by putting other elements into another crystal's structure, and relaxing or resizing it with learned potentials"}, "values": {"sites": {"Ru1": {"isomer_shift_mm_per_s": -0.56, "quadrupole_coupling_mm_per_s": -0.46, "Vzz_1e21_V_per_m2": -6.0, "asymmetry": 0.46, "Vzz_axis": "at 49° to its shortest bond (to As)"}, "Ru2": {"isomer_shift_mm_per_s": -0.56, "quadrupole_coupling_mm_per_s": 0.22, "Vzz_1e21_V_per_m2": 2.82, "asymmetry": 0.99}, "Ru3": {"isomer_shift_mm_per_s": -0.57, "quadrupole_coupling_mm_per_s": 0.2, "Vzz_1e21_V_per_m2": 2.57, "asymmetry": 0.75, "Vzz_axis": "along b"}}, "mean_isomer_shift_mm_per_s": -0.56}, "ground_state": {"method": "r²SCAN", "program": "dft", "energy_above_hull_meV_per_atom": 24, "magnetic_order": "none"}, "notes_on_the_results": {"notes": ["At Ru2 the asymmetry is so near 1 that the quadrupole coupling and Vzz have no sign.", "By Löwdin's projections, Ru1's d orbitals hold 7.50 electrons, and dxy + dx²−y² − (dxz + dyz)/2 − dz² is −0.06, with z along the axis of Vzz; Ru2's d orbitals hold 7.47 electrons, and dxy + dx²−y² − (dxz + dyz)/2 − dz² is −0.09, with z along the axis of Vzz; Ru3's d orbitals hold 7.48 electrons, and dxy + dx²−y² − (dxz + dyz)/2 − dz² is −0.12, with z along the axis of Vzz. These counts move charge from anions to cations, so they compare only between sites with like neighbours, and to about 0.03 electron. A positive imbalance makes Vzz more positive, but uneven p orbitals, which aren't counted, often outweigh it."]}, "run_times": {"this_property": ["r²SCAN single point with electric field gradients, 2 runs (8 atoms): 41 s (1,568 k-points) and 83 s (3,300 k-points) on 16 vCPUs (AMD EPYC).", "r²SCAN single point (8 atoms, 720 k-points): 28 s on 16 vCPUs (AMD EPYC).", "Together these used 41 vCPU-minutes."]}}